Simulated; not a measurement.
{"formula": "SrMgAgAl2", "space_group": "Imm2", "property": "Bader charges", "method": {"name": "r²SCAN, with Bader's analysis of the density", "program": "our DFT code", "known_error": "In our tests on over 100 crystals, our DFT code's and VASP's mean charges of an element differed by 0.01 e in the median, and by about 0.3 e at most, in perchlorates, where our DFT code's match a calculation with all the electrons."}, "notes": ["Sites are numbered by element in the order of the structure's list, and are given only where an element's atoms differ by 0.05 e or more.", "A Bader charge is not an oxidation state: in a salt it's usually smaller, and in an alloy it also counts how the atoms share the space.", "Our own script averages the atoms' charges, and gives any maximum of the density on a bond between two like atoms of a non-metal or metalloid to those atoms.", "Electrons between the atoms, as in an electride, count as an atom's unless the density has a maximum there."], "values": {"mean_charges_e": {"Sr": 1.36, "Mg": 1.42, "Ag": -1.79, "Al": -0.49}, "charges_of_unlike_sites_e": {"Al1": -0.89, "Al2": -0.09}, "mean_basin_volumes_Å3": {"Sr": 20.4, "Mg": 8.0, "Ag": 35.1, "Al": 26.7}}, "structure": {"cell": {"a": 4.433, "b": 4.548, "c": 11.593}, "sites": [["Sr", "2a", 0, 0, 0], ["Mg", "2b", 0, 0.5, 0.2497], ["Ag", "2a", 0, 0, 0.6139], ["Al", "2a", 0, 0, 0.3882], ["Al", "2b", 0, 0.5, 0.7514]], "relaxed_in": "r²SCAN", "starting_structure": "a calculated one from the Alexandria database"}, "ground_state": {"method": "r²SCAN", "program": "our DFT code", "energy_above_hull_meV_per_atom": 22, "magnetic_order": "none"}, "run_times": {"this_property": ["Our DFT code, r²SCAN single point with Bader charges (5 atoms, 864 k-points): 22 s on 4 vCPUs (AMD EPYC)."]}}